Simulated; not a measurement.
{"formula": "AgScF5", "space_group": "Immm", "property": "magnetic ground state among collinear orders", "method": {"name": "r²SCAN", "program": "dft", "known_error": "On insulators without a U in our tests, it told rightly whether a magnet has a net moment or is an antiferromagnet in 124 of 135, missed measured ordered moments by 0.4 μB on average, and gave an order to 9 of 22 that really have none. Its competing phases and elements may have used any of our builds. Put on one zero, their energies agreed within 0.13 meV per atom in nine of ten, but about one magnetic run in fifty ended in another state."}, "notes": ["The moments are spins alone, and a site's is that within a sphere whose radius is about 0.4 of its atom's shortest bond.", "A label such as F3 counts that element's sites, in the structure's order."], "caution": "Some of these results are doubtful; see the notes after them.", "values": {"magnetic_order": "antiferromagnetic", "kind_of_order_is_decided_in_this_method": true, "net_moment_μB_per_formula_unit": 0.0, "site_moments_μB": {"Ag": [0.58, -0.58], "F3": [0.09, -0.09]}, "list_of_orders": [{"order": "the ground state's order (spins opposed in all of the Ag–Ag pairs at 3.98 Å, half at 5.60 Å and none at 6.66 Å)", "energy_meV_per_magnetic_atom": -12.6}, {"order": "spins opposed in all of the Ag–Ag pairs at 3.98 Å, half at 5.60 Å and all at 6.66 Å", "energy_meV_per_magnetic_atom": -6.6}, {"order": "spins opposed in none of the Ag–Ag pairs at 3.98 Å, half at 5.60 Å and all at 6.66 Å", "energy_meV_per_magnetic_atom": -6.2}, {"order": "parallel spins", "energy_meV_per_magnetic_atom": 0}]}, "structure": {"cell": {"a": 3.98, "b": 6.66, "c": 8.072}, "sites": [["Ag", "2a", 0, 0, 0], ["Sc", "2c", 0.5, 0.5, 0], ["F", "2d", 0.5, 0, 0.5], ["F", "4h", 0, 0.3018, 0.5], ["F", "4i", 0, 0, 0.2506]], "relaxed_in": "r²SCAN", "starting_structure": "a calculated one from the Alexandria database"}, "ground_state": {"method": "r²SCAN", "program": "dft", "energy_above_hull_meV_per_atom": 66}, "notes_on_the_results": {"notes": ["By their coarse meshes of k-points, the list's energies can be several meV off.", "Spins are opposed in all of the Ag–Ag pairs at 3.98 Å and in half at 5.60 Å. The spins form alternating (101) layers, 3.6 Å apart.", "This is the lowest state found from six collinear starts. The list's distances and energies, per Ag, are from rougher runs with fewer k-points, on the structure relaxed from parallel spins. With the two compared states relaxed and with the full k-points, this state lies 12.6 meV per Ag below parallel spins. The list leaves out further states, from +0.1 up.", "Without a U, the gap in r²SCAN of a compound with moments on an open d shell can be several times too narrow."]}}